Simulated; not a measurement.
{"material": "amorphous In₆₂Al₃₈ oxide", "nominal_atomic_percent": {"Al": 15.2, "In": 24.8, "O": 60.0}, "how_its_cells_were_made": "The learned potential PET-MAD-S 1.6 cooled 6 melts of about 100 atoms (starting temperature 3400 to 3900 K) at 74 to 85 K/ps, with its pressure corrected to DFT's, to 45% of their starting temperature, and then to 300 K in a few ps. VASP, in r²SCAN+rVV10 without spin, then relaxed each glass's atoms and volume at 0 K. Springs kept the hot anions from pairing. So fast a quench leaves more disorder than a real glass has, and the composition may really crystallise or unmix.", "cell": "Number 1 of 6. One cell's values scatter about the glass's.", "atoms_in_the_cell": {"Al": 15, "In": 25, "O": 60}, "structure": {"method": "A learned potential's quench, last relaxed in r²SCAN+rVV10 by our DFT code.", "cubic_cell_side_angstrom": 10.806, "positions_angstrom": {"Al": [[5.13, 3.56, 4.49], [6.05, 4.12, 9.64], [0.14, 3.32, 5.81], [6.19, 6.95, 9.0], [9.32, 5.38, 3.27], [3.14, 5.99, 9.47], [5.78, 0.65, 4.71], [6.74, 9.58, 9.33], [3.28, 10.7, 6.39], [1.83, 9.05, 8.86], [5.22, 2.31, 2.01], [2.52, 2.98, 0.4], [6.82, 10.51, 1.11], [0.07, 7.9, 3.14], [9.04, 1.21, 5.16]], "In": [[8.73, 7.49, 6.41], [8.37, 7.71, 0.91], [4.19, 5.34, 1.56], [0.56, 5.24, 0.84], [5.82, 1.93, 7.51], [4.11, 8.73, 0.45], [5.81, 8.59, 6.53], [10.77, 10.34, 0.57], [4.49, 5.6, 6.66], [8.95, 5.14, 9.52], [0.11, 2.29, 9.23], [9.62, 10.18, 7.98], [0.76, 9.48, 5.55], [3.43, 7.59, 3.7], [7.88, 4.5, 6.37], [8.4, 9.71, 3.78], [4.1, 0.84, 9.84], [6.68, 6.54, 3.98], [2.94, 0.22, 2.96], [2.14, 4.27, 3.99], [2.83, 3.05, 7.74], [7.51, 3.87, 1.6], [8.06, 1.46, 10.15], [0.73, 6.13, 7.44], [10.69, 2.08, 2.44]], "O": [[6.82, 6.7, 7.24], [6.99, 5.62, 9.86], [0.72, 5.0, 5.62], [3.73, 1.12, 7.57], [7.46, 0.36, 5.07], [7.24, 9.21, 2.18], [4.03, 6.81, 0.03], [3.62, 3.93, 5.67], [1.22, 0.46, 1.93], [9.42, 5.61, 7.52], [8.61, 5.77, 4.84], [4.73, 2.92, 9.12], [2.68, 4.73, 10.75], [10.07, 0.05, 6.06], [3.78, 1.83, 0.96], [6.98, 8.03, 10.24], [3.98, 3.53, 3.07], [9.83, 6.49, 0.05], [0.28, 9.78, 9.4], [7.92, 6.04, 2.28], [3.58, 9.17, 2.36], [0.81, 2.71, 4.29], [5.35, 8.58, 8.54], [2.32, 0.13, 4.95], [6.74, 1.46, 1.22], [7.85, 9.2, 7.8], [2.22, 9.57, 7.21], [10.06, 1.5, 0.34], [1.32, 3.43, 1.63], [5.46, 10.18, 0.05], [9.41, 3.82, 2.47], [2.89, 9.88, 10.01], [4.25, 7.37, 5.63], [4.82, 5.71, 8.72], [2.53, 5.12, 7.94], [9.81, 8.4, 4.47], [10.73, 6.21, 2.73], [4.96, 0.85, 3.18], [6.01, 4.95, 5.24], [0.85, 2.65, 7.25], [5.52, 3.96, 0.71], [1.52, 8.34, 4.0], [6.39, 3.19, 3.19], [5.13, 6.79, 2.74], [8.1, 10.24, 10.63], [6.87, 3.68, 7.93], [10.12, 8.78, 1.78], [4.89, 10.3, 5.73], [2.13, 2.11, 9.71], [9.24, 1.37, 8.44], [6.37, 0.55, 8.88], [9.42, 0.78, 3.48], [9.2, 2.89, 5.71], [2.53, 5.89, 2.76], [0.02, 4.28, 9.78], [10.65, 8.1, 7.04], [1.91, 7.28, 9.03], [7.83, 3.45, 10.37], [5.59, 2.18, 5.52], [7.21, 8.28, 4.99]]}}, "density": {"method": "The volume that VASP's r²SCAN+rVV10 gave after the learned potential's quench.", "known_error": "It was 4% from the measured density (root mean square) in 45 oxide glasses and dense films.", "g_per_cm3": 5.57}, "thermal_conductivity": {"method": "Calculated by the harmonic theory of Allen and Feldman, in r²SCAN+rVV10 without spin, by our plane-wave PAW DFT code. That relaxed the cell's atoms again at its volume, to 0.003 eV/Å, and found its force constants by perturbation theory, at 500 eV and Γ. They were interpolated to 4×4×4 wavevectors, with the long-ranged forces of the Born charges. A mode's diffusivity sums its couplings to the others by the heat flux, and we gave that sum's delta function a Gaussian's standard deviation of 1.2 meV, which is four spacings of the lower half of the modes. The modes have Bose–Einstein statistics, and the structure is frozen at every temperature. Anharmonicity, the long free paths of sound waves, any electrons' heat and a film's interfaces are left out.", "known_error": "It usually reads low, and it failed its check on films. For about 55 bulk oxide glasses at room temperature, it gave a median 0.8 of the measured value, and 0.65 to 1.1 for eight in ten. About a quarter of those were measured as diffusivities, which we multiplied by our own heat capacities. For 19 oxide and nitride films the median was 0.8 too, but that range was 0.5 to 1.6, and it predicted the changes between one laboratory's films no better than assuming none. In–Zn and In–Ga–Zn oxides read 0.45 to 0.75, and no oxide of Hf or Zr could be checked. Other temperatures are nearly unchecked, and the cold values can be much lower still, as Si₃N₄'s was at 100 K.", "at_300_k_w_per_m_k": 0.772, "along_x_y_and_z_at_300_k_w_per_m_k": [0.781, 0.805, 0.73], "by_temperature_w_per_m_k": {"100 K": 0.408, "150 K": 0.547, "200 K": 0.648, "250 K": 0.72, "300 K": 0.772, "400 K": 0.837, "500 K": 0.873, "600 K": 0.895}}, "dielectric_response": {"method": "Perturbation theory in r²SCAN+rVV10 by our DFT code, on a shifted 2×2×2 mesh, with the ions' part from the harmonic modes at Γ. One soft mode can dominate that part in a cell.", "known_error": "These weren't themselves checked against measurements. In 356 oxide cells both constants were a median 2% above those of a method in VASP, whose static constant erred by about 25% against measured oxides. That one was 1.6 to 1.8 times too high for five of nine films with much La or Zr, and only 0.4 to 0.6 of the four highest measured constants, those of Nb₂O₅, SrTa₂O₆, LaLuO₃ and a bismuth borate.", "electronic_dielectric_constant": 3.76, "static_dielectric_constant": 13.6, "mean_born_charges_e": {"Al": 2.81, "In": 3.18, "O": -2.03}}, "run_times": ["r²SCAN+rVV10 relaxation, perturbation theory with a field and Allen–Feldman sums in our DFT code (100 atoms): 523 s on 16 vCPUs (AMD EPYC)."]}